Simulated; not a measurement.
{"formula": "PuOsB4", "space_group": "Pbam", "property": "magnetic ground state among collinear orders", "method": {"name": "r²SCAN", "program": "dft", "known_error": "On compounds of Ce, Yb and the actinides in our tests, it told rightly whether a magnet has a net moment or is an antiferromagnet in 29 of 41, and gave moments to 30 of 43 that have no magnetic order."}, "notes": ["The moments are spins alone, and a site's is that within a sphere whose radius is about 0.4 of its atom's shortest bond.", "The values with spin–orbit coupling rest on a further run, with no atom moved and the spins started along c. All the others leave it out. A small change in an actinide's spin doesn't show that the coupling matters little.", "A partly filled 5f shell has several states in r²SCAN, and a calculation can end in one that is up to 0.1 eV per atom above the lowest, with another gap and another ranking of the magnetic orders. In our tests, r²SCAN's volumes for metals with moments on plutonium ran from 6% too small to 10% too large.", "The moments on plutonium are the spins alone, without the orbital moment, which opposes the spin and is usually as large or larger. The real moments on plutonium, and their order, may be quite different, and in many such metals they vanish. With five 5f electrons plutonium's real moment is about 1 μB at most, and with six it is zero, so a larger spin here doesn't mean a larger real moment.", "The fillings of the 5f orbitals in these states weren't compared, so some of the difference between them may not be a coupling of the spins.", "DFT can miss strong correlation in the 5f bands of plutonium, so the real states at the Fermi level may be quite different.", "r²SCAN can give a metal moments that are too large, or that the real one lacks, and can choose the wrong order."], "caution": "Some of these results are doubtful; see the notes after them.", "structure": {"cell": {"a": 6.002, "b": 11.627, "c": 3.547}, "sites": [["Pu", "4g", 0.1271, 0.1498, 0], ["Os", "4g", 0.1362, 0.4071, 0], ["B", "4h", 0.0269, 0.6912, 0.5], ["B", "4h", 0.1137, 0.5467, 0.5], ["B", "4h", 0.1367, 0.9688, 0.5], ["B", "4h", 0.2126, 0.8139, 0.5]], "relaxed_in": "r²SCAN", "starting_structure": "a calculated one from the Materials Project"}, "values": {"magnetic_order": "antiferromagnetic", "kind_of_order_is_decided_in_this_method": true, "net_moment_μB_per_formula_unit": 0.0, "site_moments_μB": {"Pu": [4.3, -4.3]}, "with_spin_orbit": {"sizes_of_spin_moments_μB": {"Pu": 4.05}}, "without_it_on_the_same_k_points": {"sizes_of_spin_moments_μB": {"Pu": 4.31}}, "list_of_orders": [{"order": "the ground state's order (spins opposed in all of the Pu–Pu pairs at 3.55 Å, all at 3.81 Å and none at 6.01 Å)", "energy_meV_per_magnetic_atom": -39}, {"order": "spins opposed in all of the Pu–Pu pairs at 3.55 Å, 2/3 at 3.81 Å and half at 6.01 Å", "energy_meV_per_magnetic_atom": -25}, {"order": "spins opposed in all of the Pu–Pu pairs at 3.55 Å, 2/3 at 3.81 Å and 3/4 at 6.01 Å", "energy_meV_per_magnetic_atom": -5.2}, {"order": "parallel spins", "energy_meV_per_magnetic_atom": 0}]}, "ground_state": {"method": "r²SCAN", "program": "dft", "energy_above_hull_meV_per_atom": 5}, "notes_on_the_results": {"notes": ["By their coarse meshes of k-points, the list's energies can be several meV off.", "The crystal lies 5 meV per atom above another structure of this formula, one from the Materials Project in space group Cmmm.", "Spins are opposed in all of the Pu–Pu pairs at 3.55 Å and in all at 3.80 Å.", "This is the lowest state found from 13 collinear starts. The list's distances and energies, per Pu, are from rougher runs with fewer k-points, on the structure relaxed from parallel spins. With the two compared states relaxed and with the full k-points, this state lies 42 meV per Pu below parallel spins. The list leaves out further states, from +13.4 up.", "Spin–orbit coupling takes the ground state's density of states at the Fermi level from 0.30 to 0.37 per eV per atom."]}}